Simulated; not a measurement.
{"formula": "BaIn2Si2", "space_group": "Cmcm", "property": "plasma frequency and Fermi velocity", "method": {"name": "r²SCAN", "program": "The DFT code and BoltzTraP2 26.3.1", "known_error": "In our tests on 28 metals, its plasma frequencies missed the measured ones by 13% in the median and were mostly too high, most of all in the magnets Fe and FeSn, at 1.7 and 2.6 times the measured."}, "notes": ["BoltzTraP2 interpolated the bands from 2269 irreducible k-points. The sums over the Fermi surface are at 300 K, without spin–orbit coupling. The plasma frequency is Drude's, unscreened. All electrons are taken to have one mean free path λ, which isn't calculated. Correlations that make electrons heavier are left out."], "structure": {"cell": {"a": 4.571, "b": 11.275, "c": 10.617}, "sites": [["Ba", "4c", 0, 0.0865, 0.25], ["In", "8f", 0, 0.378, 0.0388], ["Si", "8f", 0, 0.2021, 0.6391]], "relaxed_in": "r²SCAN", "starting_structure": "a calculated one from the Alexandria database"}, "values": {"plasma_frequency_eV": 2.45, "rms_fermi_velocity_1e5_m_per_s": 5.85, "resistivity_times_mean_free_path_1e-16_ohm_m2": 50.6, "lowest_plasma_frequency_eV": 1.96, "highest_plasma_frequency_eV": 2.98, "resistivity_times_mean_free_path_along_best_axis_1e-16_ohm_m2": 35.5, "resistivity_times_mean_free_path_along_worst_axis_1e-16_ohm_m2": 69.6}, "ground_state": {"method": "r²SCAN", "program": "dft", "energy_above_hull_meV_per_atom": 64, "magnetic_order": "none"}, "notes_on_the_results": {"notes": ["The plasma frequency is 2.98 eV along a, 2.31 along b and 1.96 along c, with a root mean square of 2.45. On their own k-mesh, these sums have 0.18 states per eV and atom at the Fermi level.", "The resistivity times λ is 35.5 × 10⁻¹⁶ Ω m² along a, 59.7 along b and 69.6 along c, with a harmonic mean of 50.6."]}, "run_times": {"this_property": ["r²SCAN single point with band energies, 9 runs (10 atoms, 180 k-points): from 5 s (bands at 56 k-points) to 54 s (bands at 2,269 k-points) on 16 vCPUs (AMD EPYC), summing to 2.7 min.", "BoltzTraP2, band interpolation and Boltzmann transport, 5 runs (10 atoms, 6 bands): from 3 s (56 irreducible k-points) to 28 s (2,269 irreducible k-points) on 4 vCPUs (AMD EPYC), summing to 44 s.", "Together these used 46 vCPU-minutes."]}}